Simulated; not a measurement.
{"formula": "Y3ScO6", "space_group": "R-3", "property": "effective masses", "method": {"name": "r²SCAN without spin–orbit coupling or phonons, as the bare bands' conductivity masses, averaged over each edge's carriers at 300 K", "program": "The DFT code and BoltzTraP2 26.3.1"}, "notes": ["A carrier's mass is the harmonic mean over directions.", "The distance to the next band is the least at one k-point, among the states within 0.1 eV of the edge.", "The remaining notes are on the crystal's structure and ground state.", "The gap in r²SCAN is typically 20 to 30% too narrow, by our tests."], "caution": "Some of these results are doubtful; see the notes after them.", "values": {"electron_mass_mₑ": 0.66, "electron_masses_by_direction_mₑ": {"in the ab plane": 0.7, "along c": 0.58}, "electron_density_of_states_mass_mₑ": 0.62, "effective_density_of_conduction_states_at_300_K_per_cm3": 1.2e+19, "conduction_bottom_at": "Γ", "distance_to_the_next_conduction_band_eV": 0.12, "hole_mass_mₑ": 5.8, "hole_masses_by_direction_mₑ": {"in the ab plane": 4.9, "along c": 9.7}, "hole_density_of_states_mass_mₑ": 11, "effective_density_of_valence_states_at_300_K_per_cm3": 9.5e+20, "valence_top_at": "Γ", "distance_to_the_next_valence_band_eV": 0.0}, "structure": {"cell": {"a": 9.444, "c": 10.956}, "sites": [["Y", "18f", 0.0412, 0.267, 0.2058], ["Sc", "3a", 0, 0, 0], ["Sc", "3b", 0, 0, 0.5], ["O", "18f", 0.0277, 0.1856, 0.8797], ["O", "18f", 0.0274, 0.2092, 0.4033]], "relaxed_in": "r²SCAN", "starting_structure": "a calculated one from the Materials Cloud three-dimensional crystals database, as copied in the data set Massive Atomic Diversity"}, "ground_state": {"method": "r²SCAN", "program": "dft", "energy_above_hull_meV_per_atom": 0, "magnetic_order": "none"}, "notes_on_the_results": {"notes": ["Two bands meet at the valence top."], "on_the_method": {"known_error": "We have no test on bands as narrow as its holes', whose masses depend strongly on the functional, and whose real carriers often hop as small polarons, while in our tests the electrons' masses of 12 semiconductors were 8% off HSE06's."}}, "run_times": {"this_property": ["r²SCAN single point with band energies, 5 runs (20 atoms, 54 k-points): from 4 s (bands at 35 k-points) to 17 s (bands at 320 k-points) on 16 vCPUs (AMD EPYC), summing to 67 s.", "BoltzTraP2, band interpolation and Boltzmann transport (20 atoms, 11 bands, 526 irreducible k-points): 8 s on 4 vCPUs (AMD EPYC).", "Together these used 18 vCPU-minutes."]}}